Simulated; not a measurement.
{"formula": "La6Ge2Te3Se", "space_group": "C2/m", "property": "band gap", "method": {"name": "HSE06, without phonons or spin–orbit coupling, but for the values that name the coupling", "program": "dft", "known_error": "In our tests HSE06 closed several narrow gaps, of up to 0.3 eV, and an optical one of 0.75 eV. A zero can also be false where the real crystal has a lower symmetry."}, "notes": ["The calculation keeps the crystal's symmetry, so it could miss a gap that needs orbitals or charges to order, or atoms to pair."], "structure": {"cell": {"a": 19.65, "b": 4.459, "c": 9.03, "beta": 104.49}, "sites": [["La", "4i", 0.1642, 0, 0.6008], ["La", "4i", 0.1724, 0, 0.069], ["La", "4i", 0.4923, 0, 0.2571], ["Ge", "4i", 0.3348, 0, 0.1702], ["Te", "2a", 0, 0, 0], ["Te", "4i", 0.3353, 0, 0.6664], ["Se", "2c", 0, 0, 0.5]], "relaxed_in": "r²SCAN+rVV10", "starting_structure": "a calculated one from the Alexandria database"}, "values": {"band_gap_eV": 0.0, "band_gap_with_spin_orbit_eV": 0.0}, "ground_state": {"method": "r²SCAN+rVV10", "program": "dft", "energy_above_hull_meV_per_atom": 9, "band_gap_eV": 0.0, "band_gap_with_spin_orbit_eV": 0.0, "magnetic_order": "none"}, "notes_on_the_results": {"notes": ["When HSE06 is made self-consistent with spin–orbit coupling, there is still no gap."]}, "run_times": {"this_property": ["HSE06 single point with band energies (12 atoms, 36 k-points, bands at 11 k-points): 58 s on 16 vCPUs (AMD EPYC).", "r²SCAN+SOC single point with band energies (12 atoms, 80 k-points, with a search for the band edges over many further k-points): 59 s on 16 vCPUs (Intel Xeon).", "HSE06+SOC single point with band energies (12 atoms, 36 k-points, bands at 3 k-points): 3.1 min on 32 vCPUs (AMD EPYC).", "r²SCAN single point (12 atoms, 24 k-points): 14 s on 4 vCPUs (AMD EPYC).", "r²SCAN single point (12 atoms, 270 k-points): 14 s on 16 vCPUs (AMD EPYC).", "r²SCAN single point with band energies (12 atoms, 135 k-points, bands at 196 k-points): 25 s on 16 vCPUs (AMD EPYC).", "Together these used 2.3 vCPU-hours."]}}